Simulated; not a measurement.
{"formula": "FeCu4Zn5", "space_group": "P4/mmm", "property": "plasma frequency and Fermi velocity", "method": {"name": "r²SCAN", "program": "The DFT code and BoltzTraP2 26.3.1", "known_error": "In our tests on 28 metals, its plasma frequencies missed the measured ones by 13% in the median and were mostly too high, most of all in the magnets Fe and FeSn, at 1.7 and 2.6 times the measured."}, "notes": ["BoltzTraP2 interpolated the bands from 429 irreducible k-points. The sums over the Fermi surface are at 300 K, without spin–orbit coupling. The plasma frequency is Drude's, unscreened. All electrons are taken to have one mean free path λ, which isn't calculated. Correlations that make electrons heavier are left out.", "These are the figures of the magnetic order that is given, and can change much with that order.", "The remaining notes are on the crystal's structure and ground state.", "r²SCAN puts the magnetic metals Cr, Fe and Co too low in energy beside many of their compounds, so one that has been made can seem unstable, most of all where that element is among its competing phases.", "r²SCAN can give a metal moments that are too large, or that the real one lacks, and can choose the wrong order."], "caution": "The crystal's structure or ground state is in some doubt; see the notes after the results.", "structure": {"cell": {"a": 2.676, "c": 17.426}, "sites": [["Fe", "1a", 0, 0, 0], ["Cu", "2g", 0, 0, 0.2029], ["Cu", "2g", 0, 0, 0.4008], ["Zn", "1d", 0.5, 0.5, 0.5], ["Zn", "2h", 0.5, 0.5, 0.1036], ["Zn", "2h", 0.5, 0.5, 0.3017]], "relaxed_in": "r²SCAN", "starting_structure": "a calculated one from the Alexandria database"}, "values": {"plasma_frequency_eV": 7.39, "rms_fermi_velocity_1e5_m_per_s": 9.35, "resistivity_times_mean_free_path_1e-16_ohm_m2": 9.3, "lowest_plasma_frequency_eV": 7.39, "highest_plasma_frequency_eV": 7.4, "resistivity_times_mean_free_path_along_best_axis_1e-16_ohm_m2": 8.87, "resistivity_times_mean_free_path_along_worst_axis_1e-16_ohm_m2": 10.3, "spin_polarisation_of_current_percent": 37}, "ground_state": {"method": "r²SCAN", "program": "dft", "energy_above_hull_meV_per_atom": 27, "magnetic_order": "ferromagnetic", "kind_of_order_is_decided_in_this_method": false}, "notes_on_the_results": {"notes": ["The plasma frequency is 7.39 eV in the ab plane and 7.40 along c, with a root mean square of 7.39.", "The resistivity times λ is 8.87 × 10⁻¹⁶ Ω m² in the ab plane and 10.3 along c, with a harmonic mean of 9.30.", "The mean plasma frequency is 6.13 eV for the majority spin and 4.14 eV for the minority spin, which add in squares. In these sums the two spins have 0.13 and 0.17 states per eV and atom, with root-mean-square velocities of 11.8 and 6.93 × 10⁵ m/s. With one relaxation time, the current's spin polarisation is 37%, in favour of the majority spin.", "The remaining notes are on the crystal's structure and ground state.", "The magnetic order is undecided, since the lowest states are too close to rank with confidence."]}, "run_times": {"this_property": ["r²SCAN single point with band energies, 5 runs (10 atoms, 676 k-points, spin-polarised): from 15 s (bands at 77 k-points) to 32 s (bands at 320 k-points) on 16 vCPUs (AMD EPYC), summing to 2.1 min.", "BoltzTraP2, band interpolation and Boltzmann transport, 3 runs (10 atoms, 19 bands): from 29 s (429 irreducible k-points) to 36 s (180 irreducible k-points) on 4 vCPUs (AMD EPYC), summing to 98 s.", "Together these used 41 vCPU-minutes."]}}